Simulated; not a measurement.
{"formula": "BaSbSe2F", "space_group": "P-1", "property": "band gap", "method": {"name": "HSE06, without phonons or spin–orbit coupling, but for the values that name the coupling", "program": "dft", "known_error": "In our tests on 150 semiconductors to which it gave 1 to 4 eV, HSE06 missed the measured gap by 0.3 eV on average, and was up to about 1 eV too narrow in ionic ones."}, "notes": ["HSE06's band edges were sought on its k-mesh, at points where the ground state's bands lie at or near their edges, and where its own levels pointed to a narrower gap. So a place that symmetry doesn't fix is usually taken from those bands, and is only rough.", "The change that spin–orbit coupling makes to the gap is from HSE06 made self-consistent with it.", "In our tests on 16 gaps under 4 eV, HSE06 with the coupling was 0.2 eV narrower than measured on average, and it can be 1 eV narrower in an ionic crystal.", "Coordinates of k are in the reciprocal axes of the conventional cell."], "caution": "The crystal's structure or ground state is in some doubt; see the notes after the results.", "structure": {"cell": {"a": 6.23, "b": 6.332, "c": 13.815, "alpha": 94.9, "beta": 85.35, "gamma": 90.18}, "sites": [["Ba", "2i", 0.228, 0.0154, 0.1065], ["Ba", "2i", 0.272, 0.4761, 0.8923], ["Sb", "2i", 0.2649, -0.0307, 0.6255], ["Sb", "2i", 0.2303, 0.621, 0.3747], ["Se", "2i", 0.1628, 1.0301, 0.3716], ["Se", "2i", 0.2124, 0.5282, 0.1956], ["Se", "2i", 0.2886, 0.957, 0.8055], ["Se", "2i", 0.3446, 0.3747, 0.6176], ["F", "2i", -0.0003, 0.746, 0.9982], ["F", "2i", 0.4999, 0.2489, 0.0016]], "relaxed_in": "r²SCAN+rVV10", "starting_structure": "a calculated one from the Alexandria database"}, "values": {"band_gap_eV": 1.88, "gap_type": "indirect", "valence_top_at": "near k = (−0.22, 0.17, 0.13)", "conduction_bottom_at": "zone-boundary point k = (0, 0.5, 0)", "least_direct_gap_eV": 2.11, "least_direct_gap_at": "near k = (0.08, −0.48, 0.01)", "band_gap_with_spin_orbit_eV": 1.79, "least_direct_gap_with_spin_orbit_eV": 2.03}, "ground_state": {"method": "r²SCAN+rVV10", "program": "dft", "energy_above_hull_meV_per_atom": 0, "band_gap_eV": 1.42, "band_gap_with_spin_orbit_eV": 1.34, "magnetic_order": "none"}, "notes_on_the_results": {"notes": ["The remaining notes are on the crystal's structure and ground state.", "The crystal's relaxation moved far from the starting structure."]}, "run_times": {"this_property": ["HSE06 single point with band energies (20 atoms, 24 k-points, bands at 9 k-points): 43 s on 32 vCPUs (AMD EPYC).", "HSE06 single point with band energies (20 atoms, 9 k-points, bands at 4 k-points): 26 s on 16 vCPUs (AMD EPYC).", "HSE06+SOC single point with band energies (20 atoms, 9 k-points, bands at 4 k-points): 2.3 min on 32 vCPUs (AMD EPYC).", "Together these used 1.7 vCPU-hours."]}}